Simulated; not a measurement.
{"formula": "Cs3Pb2I2Br5", "space_group": "I4/mmm", "property": "spin–orbit splittings at the band edges", "method": {"name": "r²SCAN with spin–orbit coupling", "program": "dft", "known_error": "In our tests on 11 semiconductors with no atom heavier than tellurium, r²SCAN's split-off energies were typically 5% under the measured ones (in Carrier and Wei, arXiv:cond-mat/0403409), while its gaps are usually too narrow, and its spin splittings have had only one test against measurement (Sakano et al., arXiv:1205.3005)."}, "notes": ["The bands, and so the gap, were made self-consistent with spin–orbit coupling, with no atom moved.", "The crystal has an inversion, which with time reversal keeps every level twofold, so no band's spins are split.", "Coordinates of k are in the reciprocal axes of the conventional cell.", "The remaining notes are on the crystal's structure and ground state.", "Without spin–orbit coupling, the gap in r²SCAN+rVV10 of a halide of Tl or Pb is typically about 10% too narrow.", "With spin–orbit coupling a gap in r²SCAN+rVV10 is usually too narrow, so it needn't be nearer the real one than the gap without."], "structure": {"cell": {"a": 5.866, "c": 30.45}, "sites": [["Cs", "2a", 0, 0, 0], ["Cs", "4e", 0, 0, 0.1738], ["Pb", "4e", 0, 0, 0.402], ["I", "4e", 0, 0, 0.2984], ["Br", "2b", 0, 0, 0.5], ["Br", "8g", 0, 0.5, 0.0917]], "relaxed_in": "r²SCAN+rVV10", "starting_structure": "a calculated one from the Alexandria database"}, "values": {"r²SCAN_gap_without_the_coupling_eV": 2.28, "r²SCAN_gap_with_the_coupling_eV": 1.32, "valence_top_at": "zone-boundary point k = (0.5, 0.5, 0)", "conduction_bottom_at": "zone-boundary point k = (0.5, 0.5, 0)", "valence_spin_splitting_meV": 0, "valence_spin_splitting_coefficient_α_eV_Å": 0, "conduction_spin_splitting_meV": 0, "conduction_spin_splitting_coefficient_α_eV_Å": 0}, "ground_state": {"method": "r²SCAN+rVV10", "program": "dft", "energy_above_hull_meV_per_atom": 18, "magnetic_order": "none"}, "notes_on_the_results": {"notes": ["Without the coupling, neither edge is a threefold level that lies clear of the other bands, so no split-off energy is given."]}, "run_times": {"this_property": ["r²SCAN single point, 2 runs (12 atoms): 18 s (25 k-points) and 20 s (100 k-points) on 4 vCPUs.", "r²SCAN single point with band energies, 2 runs (12 atoms, 25 k-points): 15 s (bands at 8 k-points) and 22 s (bands at 26 k-points) on 4 vCPUs (AMD EPYC).", "r²SCAN+SOC single point with band energies (12 atoms, 25 k-points, with a search for the band edges over many further k-points): 25 s on 16 vCPUs (Intel Xeon).", "Together these used 12 vCPU-minutes."]}}